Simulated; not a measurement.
{"property": "local vibrational modes of a defect", "host": "bulk 2H-WSe₂", "formula": "WSe2", "defect": "Cl on a site of Se paired with O on a site of Se", "symbol": "Cl_Se–O_Se", "charge": "0", "space_group_of_the_host": "P6_3/mmc", "series": ["Local modes of O on a site of Se paired with another defect, in bulk 2H-WSe₂", "Local modes of Cl_Se–O_Se in bulk 2H-WSe₂, by charge", "Local modes of Cl_Se–O_Se(0) across hosts"], "method": "Every value is calculated by DFT, and not measured, in the plane-wave PAW program VASP 6.6.1, and is in the meta-GGA r²SCAN unless it's under another method's name. The cell has 120 sites, on the measured lattice (Schutte et al., Journal of Solid State Chemistry, 1987, doi:10.1016/0022-4596(87)90057-0), with one mean-value k-point, a cutoff of 500 eV and the PAW files Cl_GW, O_GW_new, Se_GW and W_sv_GW. Each run began with a rough one in PBEsol. The form and spin that it starts from were the lowest at this charge in HSE06, in a search of many sites, shapes and spins in our DFT code, on an earlier build, in which this charge is stable for some Fermi levels. That leaves out states whose carrier spreads into the host's bands. Such a search misses a lower form in about 4% of cases. r²SCAN relaxed that start, and moved each light atom (O#2 and Cl#1) by ±0.02 Å along three axes. The other force constants began as the perfect supercell's in r²SCAN, with guessed springs for new bonds. Those that a local mode needs were then calculated, by further moves along it, until at least 95% of it lay along calculated moves. That analysis is by our own code. To compare methods, r²SCAN, the screened hybrid HSE06 and the GGAs PBEsol and RPBE were each set to relax the defect in a cell of 72 sites with one k-point, and to move it there along the highest of those modes, up to three (only the highest of a degenerate set), allowing for a small change in their shape. All keep that one lattice. Each method's own would change its values. There is no dispersion term, spin–orbit coupling, temperature or zero-point expansion of the lattice.", "lab_check": "For modes of heavier atoms, r²SCAN passed a check against 45 measured lines in semiconductors, with none in an oxide. It found no mode for one. Its harmonic values of the rest were 2.0% off on average and 9% at worst, and its changes between defects in one host were 8% off, with the right sign in 269 of the 270 that were over 3%. HSE06 was about 2% off, and PBEsol and RPBE 3 to 4% too low. Over both H and heavier atoms, 45 isotope shifts were 4.6% off. Most of the measured lines were read in abstracts, reviews and tables, and no mode in a gap of the host's bands was among them.", "known_error": "Most defects' modes in such crystals differ by under 3% between this cell and a smaller one. But among those for which the smaller was given up, as here, they differed by up to 15%, and no cell larger than this one was tried. Harder PAW files at 950 eV changed 115 defects' modes by 0.5% on average and 7% at most. Moving every atom changed three defects' by at most 0.2%. A mode near a band's edge can count as local in one cell and not in another, and one can be missed if it's weakly localised, above all in a gap, or if it lies mostly on a displaced neighbour. Under 1,000 cm⁻¹ HSE06's values, which come from its forces, are now and then rough. ", "definitions": "A local mode here lies outside the perfect crystal's phonon bands (over 1% above their top, or in a gap and 2.5% clear of them), and has at least 30% of its kinetic energy on the light atoms and their neighbours. The defect's other atoms may have modes of their own, which are given apart, and only where they were calculated and lie over 2% above the bands. The point group is that of the atoms within about 3 Å of the defect, to 0.05 Å. Modes that it makes degenerate are given as one, at their mean, since the cell's shape and its k-points can split them, and can lower the point group too. Wavenumbers are harmonic unless they're called anharmonic, and are for each element's commonest isotope. Whether a mode shows in infrared absorption or Raman scattering isn't calculated. A light atom's force constants and own wavenumbers are with every other atom held, along its three principal axes, and aren't lines of a spectrum. Its quartiles are those of the wavenumbers among which its kinetic energy along that axis is shared once all atoms move. Inside the host's bands these are rough, since they rest mostly on the perfect crystal's force constants, and are no sharp lines. A small v is a vacancy.", "notes": ["A smaller cell, of 72 sites, was tried first and given up. A light atom's bond came out 2.7% off the search's.", "PBEsol has no values, as by our test it relaxed to another structure, or put the unpaired electrons elsewhere."], "structure_in_r²SCAN": {"shape": "One Cl lies on a 3-fold site of Se, with 3 W at 2.50 to 2.72 Å, 1 O at 2.79 Å and 2 Se at 3.19 to 3.20 Å. One O lies 0.74 Å from a 3-fold site of Se, with 3 W at 2.03 to 2.06 Å. Those two atoms are 2.79 Å apart.", "point_group": "Cs", "atoms_Å": {"Cl#1": "0.000 0.000 0.000", "O#2": "0.001 0.127 -2.792", "W#3": "-0.002 1.946 -1.895", "W#4": "-1.546 -0.806 -1.795", "W#5": "1.547 -0.811 -1.795"}, "largest_force_left_eV/Å": 0.009}, "electrons_in_r²SCAN": {"net_spin_μB": 1, "moments_in_the_atoms'_spheres_μB": {"Cl#1": 0.06, "W#3": 0.43, "W#4": 0.12, "W#5": 0.13}, "least_gap_within_one_spin_at_the_k_point_eV": 0.3, "energies_of_other_net_spins_above_it_unrelaxed_with_72_sites_and_one_k_point_eV": {"3 μB": 1.54}}, "top_of_the_host's_phonon_bands_in_r²SCAN": "313 cm⁻¹, from the force constants of a perfect cell of 120 sites. Those lack the long-range field of the longest longitudinal optical waves, which may lie higher, or in a gap. Without that field a gap among the optical bands can also close, and a mode in it then isn't listed.", "local_modes": [{"r²SCAN_wavenumber_cm⁻¹": 511, "degeneracy": 1, "lies": "63% above the host's phonon bands", "motion": "It mainly stretches W#3–O#2.", "shares_of_its_kinetic_energy": {"O#2": 0.95, "W#3": 0.04}, "moves_for_a_longest_of_1": {"O#2": "-0.03 -0.96 -0.29", "W#3": "0.00 0.06 0.02"}, "changes_of_bonds_with_those_moves": {"O#2–W#3": 1.05, "O#2–W#4": -0.32, "O#2–W#5": -0.28, "Cl#1–O#2": 0.27}, "direction_of_O#2's_move": "73° from the c axis", "isotopes_in_r²SCAN": [{"change": "¹⁸O in place of ¹⁶O at O#2", "wavenumber_cm⁻¹": 483, "shift_cm⁻¹": -27.8}], "by_method_with_72_sites_and_one_k_point_cm⁻¹": {"r²SCAN": 511, "HSE06": 517, "RPBE": 489}, "methods'_range_as_%_of_their_mean": 5.6}, {"r²SCAN_wavenumber_cm⁻¹": 505, "degeneracy": 1, "lies": "61% above the host's phonon bands", "shares_of_its_kinetic_energy": {"O#2": 0.95, "W#4": 0.03}, "moves_for_a_longest_of_1": {"O#2": "0.98 0.04 -0.21", "W#4": "-0.05 -0.02 0.02"}, "changes_of_bonds_with_those_moves": {"O#2–W#4": 0.9, "O#2–W#5": -0.64, "Cl#1–O#2": 0.24}, "direction_of_O#2's_move": "78° from the c axis", "isotopes_in_r²SCAN": [{"change": "¹⁸O in place of ¹⁶O at O#2", "wavenumber_cm⁻¹": 478, "shift_cm⁻¹": -27.4}], "by_method_with_72_sites_and_one_k_point_cm⁻¹": {"r²SCAN": 503, "HSE06": 510, "RPBE": 485}, "methods'_range_as_%_of_their_mean": 5.0}, {"r²SCAN_wavenumber_cm⁻¹": 499, "degeneracy": 1, "lies": "59% above the host's phonon bands", "shares_of_its_kinetic_energy": {"O#2": 0.91, "Cl#1": 0.03, "W#5": 0.03}, "moves_for_a_longest_of_1": {"Cl#1": "-0.01 0.02 0.13", "O#2": "-0.22 0.30 -0.93", "W#5": "0.04 -0.03 0.03"}, "changes_of_bonds_with_those_moves": {"O#2–W#3": 0.16, "O#2–W#4": 0.46, "O#2–W#5": 0.8, "Cl#1–W#5": 0.11, "Cl#1–O#2": 1.06}, "direction_of_O#2's_move": "22° from the c axis", "isotopes_in_r²SCAN": [{"change": "¹⁸O in place of ¹⁶O at O#2", "wavenumber_cm⁻¹": 473, "shift_cm⁻¹": -26.0}, {"change": "³⁷Cl in place of ³⁵Cl at Cl#1", "wavenumber_cm⁻¹": 499, "shift_cm⁻¹": -0.4}], "by_method_with_72_sites_and_one_k_point_cm⁻¹": {"r²SCAN": 492, "HSE06": 499, "RPBE": 474}, "methods'_range_as_%_of_their_mean": 5.2}, {"r²SCAN_wavenumber_cm⁻¹": 156, "degeneracy": 1, "lies": "in the gap between the host's phonon bands, from 147 to 175 cm⁻¹", "shares_of_its_kinetic_energy": {"Cl#1": 0.37, "W#4": 0.13, "W#5": 0.12, "W#3": 0.08}, "moves_for_a_longest_of_1": {"Cl#1": "0.02 -0.93 0.37", "O#2": "0.00 0.06 -0.17", "W#3": "-0.01 -0.18 0.10", "W#4": "0.21 0.12 -0.08", "W#5": "-0.20 0.11 -0.08"}, "changes_of_bonds_with_those_moves": {"O#2–W#4": -0.14, "O#2–W#5": -0.14, "Cl#1–W#4": -0.14, "Cl#1–W#5": -0.16, "Cl#1–W#3": 0.72, "Cl#1–O#2": 0.58}, "direction_of_Cl#1's_move": "68° from the c axis", "isotopes_in_r²SCAN": [{"change": "³⁷Cl in place of ³⁵Cl at Cl#1", "wavenumber_cm⁻¹": 155, "shift_cm⁻¹": -1.3}]}], "light_atoms_in_r²SCAN": [{"atom": "O#2", "neighbours_Å": {"W#3": 2.028, "W#4": 2.064, "W#5": 2.065}, "principal_axes": [{"axis": "-0.07 -0.99 -0.15", "force_constant_eV/Å²": 14.7, "own_wavenumber_cm⁻¹": 500, "quartiles_cm⁻¹": [510, 510, 510]}, {"axis": "0.99 -0.05 -0.10", "force_constant_eV/Å²": 14.3, "own_wavenumber_cm⁻¹": 494, "quartiles_cm⁻¹": [510, 510, 510]}, {"axis": "0.09 -0.15 0.98", "force_constant_eV/Å²": 13.5, "own_wavenumber_cm⁻¹": 480, "quartiles_cm⁻¹": [500, 500, 500]}]}, {"atom": "Cl#1", "neighbours_Å": {"W#4": 2.502, "W#5": 2.505, "W#3": 2.717, "O#2": 2.795}, "principal_axes": [{"axis": "-0.01 -0.31 -0.95", "force_constant_eV/Å²": 9.94, "own_wavenumber_cm⁻¹": 278, "quartiles_cm⁻¹": [240, 280, 300]}, {"axis": "1.00 0.01 -0.02", "force_constant_eV/Å²": 7.54, "own_wavenumber_cm⁻¹": 242, "quartiles_cm⁻¹": [240, 260, 260]}, {"axis": "0.01 -0.95 0.31", "force_constant_eV/Å²": 2.96, "own_wavenumber_cm⁻¹": 152, "quartiles_cm⁻¹": [120, 150, 160]}]}], "bonds_by_method_with_72_sites_and_one_k_point_Å": {"mean from O#2 to W#3, W#4 and W#5": {"r²SCAN": 2.052, "HSE06": 2.046, "RPBE": 2.071}, "mean from Cl#1 to W#4 and W#5": {"r²SCAN": 2.503, "HSE06": 2.481, "RPBE": 2.512}}, "host_crystal": {"primitive_cell_Å": ["3.2820 0.0000 0.0000", "-1.6410 2.8423 0.0000", "0.0000 0.0000 12.9600"], "supercell_matrices": {"120 sites": [[0, -4, 0], [1, 0, 1], [-5, -3, 0]], "72 sites": [[-2, 2, 0], [-4, -2, 0], [1, 0, 1]]}}, "run_times": ["r²SCAN relaxation, force constants and local modes, in VASP, in the small cell (72 atoms): 4,929 s on 32 vCPUs (Intel Xeon).", "r²SCAN relaxation, force constants and local modes, in VASP, in the main cell (120 atoms): 18,339 s on 32 vCPUs (AMD EPYC).", "r²SCAN relaxation and displacements, in VASP, in the small cell (72 atoms): 1,438 s on 32 vCPUs (Intel Xeon).", "HSE06 relaxation and displacements, in VASP, in the small cell (72 atoms): 26,221 s on 32 vCPUs (AMD EPYC).", "PBEsol relaxation and displacements, in VASP, in the small cell (72 atoms): 1,338 s on 32 vCPUs (Intel Xeon).", "RPBE relaxation and displacements, in VASP, in the small cell (72 atoms): 909 s on 32 vCPUs (AMD EPYC).", "r²SCAN single point at another spin, in VASP, in the small cell (72 atoms): 263 s on 32 vCPUs (AMD EPYC)."]}